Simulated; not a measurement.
{"formula": "MgCdTe2", "space_group": "R3m", "property": "point defect", "of": {"defect": "Cd on Mg's site"}, "method": {"name": "HSE06 supercell at one k-point, with the atoms held where r²SCAN+rVV10 left them after a search in PBEsol, and corrected for its size", "program": "VASP 6.6.1, with our DFT code for the band gap and the permittivities, and pydefect 0.10.1 for the correction", "known_error": "This sort of defect wasn't checked systematically, but donors' levels deeper than 0.1 eV were 0.3 eV from measured ones on average, and anion vacancies' 0.5 eV."}, "notes": ["Charges from +2 to −2 were calculated, in a supercell of 48 atoms whose images lie 12.1 Å apart. There, at one mean-value k-point, away from Γ, VASP relaxed 15 defect structures with PBEsol, and then, with r²SCAN+rVV10, the best at each charge that the defect held. A relaxation stops, often at its first step in the second functional, once it is predicted to gain under 4 meV more in the first or 8 meV in the second, and that gain is counted. One that runs out of steps may have up to 50 meV left. The size correction (after Kumagai and Oba) uses a static permittivity of 8.6 to 8.7 by axis.", "An electron that might trap itself beside it wasn't sought. Only the nearest neighbours are listed, so longer bonds may be left out.", "The remaining notes are on the crystal's structure and ground state.", "The gap in r²SCAN+rVV10 is typically 20 to 30% too narrow, by our tests.", "With spin–orbit coupling a gap in r²SCAN+rVV10 is usually too narrow, so it needn't be nearer the real one than the gap without."], "values": {"host_band_gap_eV": 2.22, "stable_charges": [0], "transition_levels": []}, "structure": {"cell": {"a": 4.585, "c": 22.399}, "sites": [["Mg", "3a", 0, 0, 0], ["Cd", "3a", 0, 0, 0.4986], ["Te", "3a", 0, 0, 0.3725], ["Te", "3a", 0, 0, 0.8755]], "relaxed_in": "r²SCAN+rVV10", "starting_structure": "a calculated one from the Alexandria database"}, "ground_state": {"method": "r²SCAN+rVV10", "program": "our DFT code", "energy_above_hull_meV_per_atom": 2, "magnetic_order": "none"}, "notes_on_the_results": {"notes": ["VASP then ran HSE06 on one of the defect's structures and on the perfect cell, with the atoms held. Those are the states that were stable in r²SCAN or might become so, and the hybrid hasn't tested any other charge. The valence-band top is the perfect cell's highest level, moved by r²SCAN's step from its k-point to the true top, and the gap of 2.2 eV is HSE06's by our DFT code. These values leave out spin–orbit coupling, which narrows the ground state's gap by 0.26 eV.", "The defect is neutral at every Fermi level, with no level found in the gap. No positive state was found to be stable in the gap. No negative state was found to be stable in the gap.", "Counting from the valence-band top, the study from r²SCAN+rVV10's energies, in the same gap, has no level in the gap.", "At a charge of 0, it has 4 Te at 2.81 Å, where Mg had 4 Te at 2.79 Å."]}, "run_times": {"this_property": ["Our DFT code, r²SCAN single point, 2 runs (4 atoms): 4 s (64 k-points) and 8 s (256 k-points) on 4 vCPUs (AMD EPYC).", "Our DFT code, r²SCAN single point with band energies, 3 runs (4 atoms): from 4 s (196 k-points, bands at 4 k-points) to 11 s (64 k-points, bands at 68 k-points) on 4 vCPUs (AMD EPYC), summing to 20 s.", "Our DFT code, HSE06 single point (4 atoms, 64 k-points): 15 s on 16 vCPUs (AMD EPYC).", "Our DFT code, r²SCAN DFPT Γ-point phonons, permittivity and Born charges with their ground state (4 atoms, 108 k-points, 500-point k-mesh for the density and further k-points of its own for the field's response): 48 s on 4 vCPUs (AMD EPYC).", "pydefect, finite-size charge corrections, 14 runs: 2 to 4 s each on 4 vCPUs (AMD EPYC), summing to 31 s.", "Its runs, timed or not, include those on the perfect crystal, and the semilocal search for the defect's structures."]}}